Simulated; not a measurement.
{"formula": "CaMnCuC", "space_group": "P4/nmm", "property": "plasma frequency and Fermi velocity", "method": {"name": "r²SCAN", "program": "The DFT code and BoltzTraP2 26.3.1", "known_error": "In our tests on 28 metals, its plasma frequencies missed the measured ones by 13% in the median and were mostly too high, most of all in the magnets Fe and FeSn, at 1.7 and 2.6 times the measured."}, "notes": ["BoltzTraP2 interpolated the bands from 180 irreducible k-points. The sums over the Fermi surface are at 300 K, without spin–orbit coupling. The plasma frequency is Drude's, unscreened. All electrons are taken to have one mean free path λ, which isn't calculated. Correlations that make electrons heavier are left out.", "These are the figures of the magnetic order that is given, and can change much with that order.", "The remaining notes are on the crystal's structure and ground state.", "r²SCAN can give a metal moments that are too large, or that the real one lacks, and can choose the wrong order."], "caution": "The crystal's structure or ground state is in some doubt; see the notes after the results.", "values": {"plasma_frequency_eV": 3.25, "rms_fermi_velocity_1e5_m_per_s": 4.11, "resistivity_times_mean_free_path_1e-16_ohm_m2": 20.9, "lowest_plasma_frequency_eV": 1.95, "highest_plasma_frequency_eV": 3.74, "resistivity_times_mean_free_path_along_best_axis_1e-16_ohm_m2": 16.7, "resistivity_times_mean_free_path_along_worst_axis_1e-16_ohm_m2": 41.8, "spin_polarisation_of_current_percent": 6}, "structure": {"origin_choice": 2, "cell": {"a": 3.41, "c": 10.182}, "sites": [["Ca", "2c", 0.25, 0.25, 0.2531], ["Mn", "2a", 0.75, 0.25, 0], ["Cu", "2b", 0.75, 0.25, 0.5], ["C", "2c", 0.25, 0.25, 0.8982]], "relaxed_in": "r²SCAN", "starting_structure": "a calculated one from the Alexandria database"}, "ground_state": {"method": "r²SCAN", "program": "dft", "energy_above_hull_meV_per_atom": 152, "magnetic_order": "ferromagnetic", "kind_of_order_is_decided_in_this_method": false}, "notes_on_the_results": {"notes": ["The plasma frequency is 3.74 eV in the ab plane and 1.95 along c, with a root mean square of 3.25.", "The resistivity times λ is 16.7 × 10⁻¹⁶ Ω m² in the ab plane and 41.8 along c, with a harmonic mean of 20.9.", "The mean plasma frequency is 2.37 eV for the majority spin and 2.23 eV for the minority spin, which add in squares. In these sums the two spins have 0.17 and 0.18 states per eV and atom, with root-mean-square velocities of 4.29 and 3.92 × 10⁵ m/s. With one relaxation time, the current's spin polarisation is 6%, in favour of the majority spin.", "The remaining notes are on the crystal's structure and ground state.", "The magnetic order is undecided, since the lowest states are too close to rank with confidence."]}, "run_times": {"this_property": ["r²SCAN single point with band energies, 3 runs (8 atoms, 800 k-points, spin-polarised): from 14 s (bands at 180 k-points) to 36 s (bands at 320 k-points) on 16 vCPUs (Intel Xeon), summing to 69 s.", "BoltzTraP2, band interpolation and Boltzmann transport, 2 runs (8 atoms): 7 s (9 bands, 72 irreducible k-points) and 7 s (10 bands, 180 irreducible k-points) on 4 vCPUs (Intel Xeon).", "Together these used 19 vCPU-minutes."]}}